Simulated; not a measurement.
{"formula": "KYGeS4", "space_group": "P2_1", "property": "infrared spectrum", "method": {"name": "r²SCAN+rVV10, from the harmonic vibrations at Γ and the Born charges, with the response to a field in r²SCAN", "program": "dft", "known_error": "In our tests of r²SCAN on 200 measured infrared and Raman lines of 41 crystals, half of the frequencies were within 1.6% and nine in ten within 7%, soft ones worst, but no intensity was compared with a measurement."}, "notes": ["By symmetry, the optical modes are 20A + 19B, seen in both Raman and infrared spectra.", "Only a few kinds of bond are examined in naming a mode's motion, so it may also stretch others.", "The lines are at their harmonic, transverse frequencies. Stability away from Γ wasn't calculated. Intensities are areas, averaged over directions and for a mole of the formula as it's written. A relative one has the largest as 100. Brackets give the direction of the field that is absorbed. Only the main shares of the kinetic energy are given.", "The remaining notes are on the crystal's structure and ground state.", "The gap in r²SCAN+rVV10 is typically 20 to 30% too narrow, by our tests."], "values": {"infrared_active_lines": 39, "strongest_line_cm-1": 240, "its_intensity_km_per_mol": 371, "total_intensity_km_per_mol": 1994, "highest_polar_longitudinal_frequency_cm-1": 448, "lines": [{"frequency_cm-1": 74, "symmetry": "A (∥ b)", "relative_intensity": 4, "raman_active": true, "kinetic_energy": "K 82%"}, {"frequency_cm-1": 77, "symmetry": "B (⊥ b)", "relative_intensity": 0, "raman_active": true, "kinetic_energy": "K 64%, S 20%, Ge 15%"}, {"frequency_cm-1": 80, "symmetry": "A (∥ b)", "relative_intensity": 2, "raman_active": true, "kinetic_energy": "K 70%, S 15%"}, {"frequency_cm-1": 81, "symmetry": "B (⊥ b)", "relative_intensity": 5, "raman_active": true, "kinetic_energy": "K 73%"}, {"frequency_cm-1": 89, "symmetry": "B (⊥ b)", "relative_intensity": 0, "raman_active": true, "kinetic_energy": "Ge 29%, K 29%, Y 25%"}, {"frequency_cm-1": 92, "symmetry": "A (∥ b)", "relative_intensity": 0, "raman_active": true, "kinetic_energy": "Ge 33%, S 31%, Y 28%", "motion": "shifts GeS₄ groups"}, {"frequency_cm-1": 97, "symmetry": "A (∥ b)", "relative_intensity": 0, "raman_active": true, "kinetic_energy": "S 38%, Y 25%, K 25%"}, {"frequency_cm-1": 106, "symmetry": "A (∥ b)", "relative_intensity": 21, "raman_active": true, "kinetic_energy": "S 51%, Y 37%"}, {"frequency_cm-1": 112, "symmetry": "A (∥ b)", "relative_intensity": 0, "raman_active": true, "kinetic_energy": "Y 40%, K 24%, S 19%"}, {"frequency_cm-1": 115, "symmetry": "B (⊥ b)", "relative_intensity": 1, "raman_active": true, "kinetic_energy": "S 57%, Y 25%, K 18%"}, {"frequency_cm-1": 124, "symmetry": "A (∥ b)", "relative_intensity": 2, "raman_active": true, "kinetic_energy": "S 73%", "motion": "turns GeS₄ groups"}, {"frequency_cm-1": 130, "symmetry": "B (⊥ b)", "relative_intensity": 2, "raman_active": true, "kinetic_energy": "S 46%, Y 35%, Ge 17%"}, {"frequency_cm-1": 134, "symmetry": "A (∥ b)", "relative_intensity": 0, "raman_active": true, "kinetic_energy": "K 53%, Ge 25%, S 20%"}, {"frequency_cm-1": 137, "symmetry": "B (⊥ b)", "relative_intensity": 22, "raman_active": true, "kinetic_energy": "K 74%"}, {"frequency_cm-1": 141, "symmetry": "B (⊥ b)", "relative_intensity": 11, "raman_active": true, "kinetic_energy": "Ge 35%, Y 31%, S 23%"}, {"frequency_cm-1": 149, "symmetry": "A (∥ b)", "relative_intensity": 0, "raman_active": true, "kinetic_energy": "S 66%, Ge 15%, Y 15%"}, {"frequency_cm-1": 154, "symmetry": "B (⊥ b)", "relative_intensity": 1, "raman_active": true, "kinetic_energy": "S 96%", "motion": "turns GeS₄ groups"}, {"frequency_cm-1": 162, "symmetry": "A (∥ b)", "relative_intensity": 0, "raman_active": true, "kinetic_energy": "S 55%, Y 27%, Ge 16%"}, {"frequency_cm-1": 165, "symmetry": "B (⊥ b)", "relative_intensity": 54, "raman_active": true, "kinetic_energy": "Y 58%, S 21%, Ge 20%"}, {"frequency_cm-1": 178, "symmetry": "A (∥ b)", "relative_intensity": 7, "raman_active": true, "kinetic_energy": "S 55%, Y 31%", "motion": "stretches Y–S"}, {"frequency_cm-1": 187, "symmetry": "B (⊥ b)", "relative_intensity": 4, "raman_active": true, "kinetic_energy": "S 96%", "motion": "turns GeS₄ groups"}, {"frequency_cm-1": 199, "symmetry": "A (∥ b)", "relative_intensity": 30, "raman_active": true, "kinetic_energy": "S 80%", "motion": "stretches Y–S"}, {"frequency_cm-1": 202, "symmetry": "A (∥ b)", "relative_intensity": 24, "raman_active": true, "kinetic_energy": "S 87%", "motion": "stretches Y–S"}, {"frequency_cm-1": 211, "symmetry": "B (⊥ b)", "relative_intensity": 8, "raman_active": true, "kinetic_energy": "S 90%", "motion": "bends GeS₄ groups"}, {"frequency_cm-1": 223, "symmetry": "B (⊥ b)", "relative_intensity": 1, "raman_active": true, "kinetic_energy": "S 85%", "motion": "bends GeS₄ groups"}, {"frequency_cm-1": 235, "symmetry": "A (∥ b)", "relative_intensity": 20, "raman_active": true, "kinetic_energy": "S 91%", "motion": "bends GeS₄ groups"}, {"frequency_cm-1": 240, "symmetry": "B (⊥ b)", "relative_intensity": 100, "raman_active": true, "kinetic_energy": "S 77%", "motion": "bends GeS₄ groups"}, {"frequency_cm-1": 254, "symmetry": "A (∥ b)", "relative_intensity": 4, "raman_active": true, "kinetic_energy": "S 86%", "motion": "bends GeS₄ groups"}, {"frequency_cm-1": 255, "symmetry": "B (⊥ b)", "relative_intensity": 21, "raman_active": true, "kinetic_energy": "S 82%, Y 16%", "motion": "bends GeS₄ groups"}, {"frequency_cm-1": 266, "symmetry": "A (∥ b)", "relative_intensity": 0, "raman_active": true, "kinetic_energy": "S 86%", "motion": "bends GeS₄ groups"}, {"frequency_cm-1": 282, "symmetry": "B (⊥ b)", "relative_intensity": 13, "raman_active": true, "kinetic_energy": "S 86%", "motion": "bends GeS₄ groups"}, {"frequency_cm-1": 380, "symmetry": "A (∥ b)", "relative_intensity": 38, "raman_active": true, "kinetic_energy": "S 81%, Ge 19%", "motion": "stretches Ge–S"}, {"frequency_cm-1": 382, "symmetry": "B (⊥ b)", "relative_intensity": 6, "raman_active": true, "kinetic_energy": "S 72%, Ge 27%", "motion": "stretches Ge–S antisymmetrically"}, {"frequency_cm-1": 384, "symmetry": "A (∥ b)", "relative_intensity": 25, "raman_active": true, "kinetic_energy": "S 87%", "motion": "stretches Ge–S"}, {"frequency_cm-1": 388, "symmetry": "B (⊥ b)", "relative_intensity": 0, "raman_active": true, "kinetic_energy": "S 95%", "motion": "stretches Ge–S"}, {"frequency_cm-1": 409, "symmetry": "A (∥ b)", "relative_intensity": 7, "raman_active": true, "kinetic_energy": "S 68%, Ge 31%", "motion": "stretches Ge–S antisymmetrically"}, {"frequency_cm-1": 415, "symmetry": "B (⊥ b)", "relative_intensity": 36, "raman_active": true, "kinetic_energy": "S 66%, Ge 32%", "motion": "stretches Ge–S antisymmetrically"}, {"frequency_cm-1": 425, "symmetry": "B (⊥ b)", "relative_intensity": 65, "raman_active": true, "kinetic_energy": "S 66%, Ge 33%", "motion": "stretches Ge–S antisymmetrically"}, {"frequency_cm-1": 427, "symmetry": "A (∥ b)", "relative_intensity": 0, "raman_active": true, "kinetic_energy": "S 65%, Ge 34%", "motion": "stretches Ge–S antisymmetrically"}]}, "structure": {"cell": {"a": 6.462, "b": 6.639, "c": 8.515, "beta": 107.81}, "sites": [["K", "2a", 0.2393, 0, 0.4375], ["Y", "2a", 0.2698, 0.0158, 0.9476], ["Ge", "2a", 0.2782, 0.4812, 0.1777], ["S", "2a", 0.0667, 0.4173, 0.9247], ["S", "2a", 0.0764, 0.4787, 0.3411], ["S", "2a", 0.4717, 0.7417, 0.7773], ["S", "2a", 0.4859, 0.752, 0.2057]], "relaxed_in": "r²SCAN+rVV10", "starting_structure": "a calculated one from the Materials Project"}, "ground_state": {"method": "r²SCAN+rVV10", "program": "dft", "energy_above_hull_meV_per_atom": 0, "magnetic_order": "none"}, "notes_on_the_results": {"notes": ["The Born charges, as means over directions and each element's atoms, are 1.35 for K, 3.33 for Y, 2.35 for Ge and −1.76 for S. A line's dipole needn't follow from the mean Born charges, since their principal values run from 1.14 to 1.74 for K, from 2.13 to 4.32 for Y, from 1.52 to 2.99 for Ge and from −2.44 to −1.07 for S."]}, "run_times": {"this_property": ["r²SCAN+rVV10 finite-difference Γ-point phonons with their ground state (14 atoms, 48 k-points): 2.2 min on 16 vCPUs (AMD EPYC).", "r²SCAN DFPT permittivity and Born charges with their ground state (14 atoms, 48 k-points, further k-points of its own for the field's response): 24 s on 16 vCPUs (AMD EPYC).", "Together these used 42 vCPU-minutes."]}}